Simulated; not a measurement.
{"formula": "Hf3TeCl7", "space_group": "Cm", "property": "relaxed structure and formation energy", "method": {"name": "r²SCAN+rVV10", "program": "dft", "known_error": "On layered crystals in our tests, it missed measured formation enthalpies by 0.08 eV per atom and volumes by 1.9% on average. Its competing phases and elements may have used any of our builds. Put on one zero, their energies agreed within 0.13 meV per atom in nine of ten, but about one magnetic run in fifty ended in another state."}, "notes": ["A learned potential took the relaxation's first steps, and DFT finished it. No distortion of lower symmetry was looked for, except any that an order of spins or orbitals brings, so the crystal may be unstable against one.", "The values with spin–orbit coupling rest on a further run, with no atom moved and the spins started along c. All the others leave it out.", "The hull is built from a list of measured and predicted phases of these elements, in the same method. Most of those were relaxed by a learned potential and then loosely by DFT, which in a few left the potential's cell as it was.", "In our tests the cohesive energies of 22 transition metals missed by 0.4 eV per atom on average, and a compound carries its elements' errors in proportion.", "A label such as Hf1 counts that element's sites, in the structure's order.", "The formation energy is relative to hcp Hf, trigonal Te and Cl₂ molecules.", "Our list of phases has no other structure of this formula, so none was compared.", "Its gap is called direct or indirect in the zone of the magnetic cell, which is twice as large as the crystal's primitive cell and folds its bands.", "r²SCAN+rVV10 can choose the wrong magnetic order, or give one to a crystal that really has none."], "caution": "Some of these results are doubtful; see the notes after them.", "structure": {"cell": {"a": 12.601, "b": 7.04, "c": 6.754, "beta": 93.63}, "sites": [["Hf", "2a", 0, 0, 0], ["Hf", "4b", 0.226, 0.2118, 0.0085], ["Te", "2a", 0.1279, 0, 0.6844], ["Cl", "2a", 0.3194, 0, 0.2605], ["Cl", "2a", 0.655, 0, 0.809], ["Cl", "2a", 0.8252, 0, 0.2186], ["Cl", "4b", 0.0716, 0.2595, 0.2201], ["Cl", "4b", 0.3909, 0.2437, 0.8172]], "relaxed_in": "r²SCAN+rVV10", "before_relaxation": {"source": "a calculated one from the Alexandria database", "space_group": "Cm", "cell": {"a": 12.78, "b": 7.131, "c": 7.501, "beta": 90.61}, "sites": [["Hf", "2a", 0, 0, 0], ["Hf", "4b", 0.2247, 0.2122, 0.0066], ["Te", "2a", 0.1356, 0, 0.7135], ["Cl", "2a", 0.3088, 0, 0.2321], ["Cl", "2a", 0.66, 0, 0.8303], ["Cl", "2a", 0.8182, 0, 0.1949], ["Cl", "4b", 0.0674, 0.2523, 0.2024], ["Cl", "4b", 0.3954, 0.245, 0.8391]]}}, "values": {"formation_energy_eV_per_atom": -1.859, "energy_above_hull_meV_per_atom": 32, "cohesive_energy_eV_per_atom": 4.74, "band_gap_eV": 0.49, "gap_is_direct": false, "least_direct_gap_eV": 0.51, "density_g_per_cm3": 5.06, "volume_Å3_per_atom": 27.18, "magnetic_order": "antiferromagnetic", "kind_of_order_is_decided_in_this_method": true, "net_moment_μB_per_formula_unit": 0.0, "formation_energy_with_spin_orbit_eV_per_atom": -1.855, "band_gap_with_spin_orbit_eV": 0.48, "dimensions_of_bonding": 2, "is_polar": true, "nearest_neighbours_Å": {"Hf–Cl": 2.49, "Hf–Te": 2.75}, "neighbours": {"Hf1 and Hf2": "5 Cl at 2.49 to 2.73 Å, 1 Te at 2.75 to 2.86 Å and 2 Hf at 2.98 to 3.21 Å [HfCl₅Te octahedron, angles 80 to 112°]", "Te": "3 Hf (1 at 2.75 and 2 at 2.86 Å)", "Cl1 and Cl4": "2 Hf at 2.49 to 2.51 Å (73 to 80° apart)", "Cl2 and Cl5": "2 Hf at 2.53 to 2.57 Å (105° apart)", "Cl3": "3 Hf at 2.73 Å"}, "lowest_mixture_of_other_formulas": [{"formula": "HfCl4", "space_group": "P2/c", "share_of_atoms": 0.682, "formation_energy_eV_per_atom": -2.168, "structure_is_from": "the Materials Project"}, {"formula": "HfCl", "space_group": "R-3m", "share_of_atoms": 0.182, "formation_energy_eV_per_atom": -1.532, "structure_is_by_analogy": true}, {"formula": "HfTe2", "space_group": "P-3m1", "share_of_atoms": 0.136, "formation_energy_eV_per_atom": -0.981, "structure_is_from": "the Materials Project"}], "energy_above_that_mixture_meV_per_atom": 32}, "notes_on_the_results": {"notes": ["Through its 1 Te and 5 Cl, each Hf shares edges with 4 Hf.", "The strongest bonds, judged by their lengths, form layers, and the shortest contact between those is Te–Cl at 3.66 Å.", "In r²SCAN+rVV10, a gap as narrow as this crystal's is often half the real one, or less."]}, "run_times": {"relaxation_and_ground_state": ["The learned potential PET-MAD, first guess at the structure, which DFT may not use (11 atoms): 11 s on 4 vCPUs (Intel Xeon).", "r²SCAN+rVV10 single point, 5 runs (11 atoms): from 9 s (48 k-points, light settings) to 26 s (48 k-points, spin-polarised, light settings) on 4 vCPUs (Intel Xeon), summing to 1.9 min.", "r²SCAN+rVV10 single point, 18 runs (spin-polarised): from 11 s to 65 s (both of those: 22 atoms, 24 k-points, light settings) on 16 vCPUs, summing to 9.6 min.", "r²SCAN+rVV10 relaxation, 5 runs (spin-polarised): from 8 s (11 atoms, 72 k-points, 2 steps) to 2.0 min (22 atoms, 72 k-points, 4 steps) on 16 vCPUs, summing to 4.4 min.", "r²SCAN+rVV10 single point with band energies, 3 runs (22 atoms, spin-polarised): from 36 s (24 k-points, bands at 12 k-points) to 3.6 min (72 k-points, bands at 90 k-points) on 16 vCPUs (Intel Xeon), summing to 5.6 min.", "r²SCAN+rVV10+SOC single point with band energies (22 atoms, 24 k-points, bands at 12 k-points): 40 s on 16 vCPUs (AMD EPYC).", "Together these used 5.6 vCPU-hours."]}}